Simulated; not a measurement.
{"material": "amorphous Sn₇₆Zr₁₄In₁₀ oxide", "family": "amorphous oxide semiconductors", "design": {"base": "Sn", "second": "In", "second_percent": 10, "third": "Zr", "third_percent": 14, "fourth": null, "fourth_percent": 0}, "nominal_atomic_percent": {"In": 3.39, "O": 66.1, "Sn": 25.76, "Zr": 4.75}, "method": "One cell of this glass, which learned potentials quenched from the melt and DFT then relaxed. One cell's values scatter about the glass's. Springs kept the hot anions from pairing. So fast a quench leaves more disorder than a real glass has, and the composition may really crystallise or unmix. VASP then calculated the cells in r²SCAN+rVV10 at one k-point, without spin. A cell counts as relaxed if no force is over 0.15 eV/Å. A learned potential proposes how the ions follow a strain or a field, and directions in which it slides are pinned. That can leave one cell's modulus a fifth too high. The moduli are Voigt's averages, an upper bound. Neighbours are counted within 1.32 times the cation's usual distance to its three nearest anions, and their means are over the cations. The mean bond length averages each kind of bond's median. The formation energy is from the elements' crystals and molecules, whose runs had their own cutoff and k-meshes, with no correction. The electrons' responses are plain r²SCAN's. ε∞ is from our DFT code, by perturbation theory on a 3×3×3 mesh, with the cells as VASP had relaxed them. The ions' part of κ is VASP's, with Born charges from a finite field at one k-point. The spectrum is VASP's, of independent electrons on a 3×3×3 mesh, with the empty bands raised by HSE06's shift. Tauc's line is fitted where α is 30,000 to 200,000 per cm, and no gap is given where it ends well below the cells' lowest transitions. The index is at 633 nm, from our DFT code's ε∞, with that spectrum's dispersion.", "check_against_measurements": {"summary": "Against measurements on dense films and bulk glasses of oxides and oxynitrides, this method's mean error, and its root-mean-square error in a change, were: density 1% low and 5% (45 cases); Young's modulus 18% low and 21% (29 cases); index 1% high and 3% (34 cases); dielectric constant κ 3% low and 37% (76 cases); Tauc gap 13% low and 23% (31 cases, and 1 with no value). Over amorphous materials of all sorts, they were 1% high and 2% for 50 bond lengths, and 1% high and 13% for 53 coordination numbers. No formation energy or thermal conductivity was compared. Those cases had ε∞ from VASP's finite field at one k-point, so the index and κ with our DFT code's ε∞ haven't been compared with measurements.", "properties": {"density": {"bar": "met", "least_change_taken_as_resolved": "12%"}, "Young's modulus": {"bar": "missed, with an error in a change of 21% (23% among films), against a bar of 11% and 64% for predicting no change", "least_change_taken_as_resolved": "26%"}, "refractive index": {"bar": "missed, with an error in a change of 4.1% among films, against a bar of 3.5% and 19% for predicting no change", "least_change_taken_as_resolved": "7%"}, "dielectric constant κ": {"bar": "missed, with an error in a change of 37% (45% among films), against a bar of 15% and 90% for predicting no change", "least_change_taken_as_resolved": "57%"}, "mean bond length": {"bar": "missed, with an error in a change of 2.7% among films, against a bar of 2% and 22% for predicting no change", "least_change_taken_as_resolved": "4%"}, "mean coordination number": {"bar": "missed, with an error in a change of 13% (15% among films), against a bar of 10% and 69% for predicting no change", "least_change_taken_as_resolved": "17%"}}}, "atoms_in_the_cell": {"In": 4, "O": 66, "Sn": 25, "Zr": 5}, "density_g_per_cm3": 6.489, "youngs_modulus_gpa": 134.206, "mean_coordination": 6.088, "mean_bond_length_angstrom": 2.093, "formation_energy_ev_per_atom": -2.024, "static_dielectric_constant": 15.905, "refractive_index": 2.152, "bulk_modulus_gpa": 117.873, "shear_modulus_gpa": 51.214, "electronic_dielectric_constant": 4.42, "hse06_gap_between_levels_at_gamma_ev": 2.46, "failures": [], "structure_from_the_learned_potential": {"cubic_cell_side_angstrom": 10.815, "positions_angstrom": {"In": [[4.991, 10.663, 0.058], [4.553, 1.359, 7.398], [4.875, 8.715, 5.742], [7.815, 9.654, 8.456]], "O": [[7.988, 2.13, 2.227], [3.264, 1.054, 0.668], [6.468, 1.436, 4.544], [0.956, 1.262, 2.605], [4.017, 10.814, 8.953], [3.209, 2.846, 8.578], [2.059, 4.503, 6.067], [7.683, 3.18, 5.926], [5.508, 0.895, 2.017], [3.565, 9.329, 0.877], [0.38, 10.213, 5.217], [4.384, 10.725, 5.775], [4.516, 2.957, 5.934], [3.392, 8.236, 7.207], [0.675, 2.343, 9.374], [9.353, 5.707, 5.5], [6.605, 0.317, 7.452], [9.784, 5.261, 9.346], [9.56, 1.619, 0.015], [7.914, 6.4, 1.65], [1.149, 5.031, 0.073], [6.066, 4.852, 4.66], [0.771, 10.331, 0.147], [2.041, 7.825, 10.103], [7.169, 5.777, 7.209], [8.251, 3.952, 0.053], [8.784, 4.178, 3.553], [1.503, 7.562, 5.359], [10.072, 7.358, 10.749], [5.545, 3.906, 2.428], [6.399, 8.233, 7.057], [2.739, 3.665, 1.208], [0.77, 9.037, 2.472], [10.57, 3.682, 1.574], [9.232, 0.433, 7.853], [8.144, 10.069, 5.251], [3.054, 4.523, 3.616], [6.537, 5.352, 9.764], [2.059, 1.749, 6.31], [0.184, 6.299, 2.861], [9.442, 1.767, 4.789], [6.054, 2.952, 8.103], [9.238, 8.386, 7.452], [4.832, 3.163, 10.695], [3.506, 1.729, 3.475], [5.257, 6.998, 1.961], [4.71, 8.262, 9.622], [9.487, 0.05, 2.262], [3.086, 9.803, 3.456], [0.602, 3.518, 4.038], [0.879, 7.212, 7.674], [7.419, 7.742, 9.492], [6.766, 9.651, 1.026], [9.755, 7.962, 4.899], [4.546, 5.734, 7.331], [4.06, 5.814, 10.247], [1.023, 9.96, 8.211], [5.789, 9.25, 3.828], [7.359, 7.129, 4.147], [3.907, 7.037, 4.681], [10.369, 3.401, 7.231], [8.942, 8.485, 2.503], [2.677, 6.646, 2.134], [6.684, 1.203, 10.33], [9.008, 10.02, 10.347], [1.914, 5.109, 8.508]], "Sn": [[5.785, 6.842, 8.574], [10.559, 0.444, 9.389], [2.861, 9.215, 8.851], [2.685, 2.958, 4.876], [6.849, 8.19, 2.437], [10.205, 3.535, 10.436], [9.135, 6.324, 3.44], [9.673, 9.786, 4.022], [5.93, 4.282, 6.611], [0.644, 6.449, 9.522], [4.266, 2.49, 1.692], [10.202, 9.058, 0.951], [1.47, 3.159, 7.605], [6.992, 3.188, 3.693], [6.621, 3.281, 9.949], [0.219, 8.786, 6.571], [2.173, 8.007, 3.578], [3.069, 4.151, 10.076], [7.947, 0.575, 0.928], [3.745, 7.406, 0.501], [7.93, 1.045, 6.119], [8.267, 6.153, 10.49], [9.71, 3.761, 5.456], [4.921, 0.251, 3.878], [4.709, 5.636, 3.385]], "Zr": [[1.344, 4.774, 2.314], [2.569, 6.323, 6.721], [2.102, 10.734, 1.821], [10.062, 2.172, 2.823], [8.116, 7.28, 6.15]]}}, "structure_relaxed_by_dft": {"cubic_cell_side_angstrom": 10.812, "positions_angstrom": {"In": [[4.993, 10.672, 0.054], [4.57, 1.356, 7.397], [4.87, 8.719, 5.745], [7.81, 9.653, 8.469]], "O": [[7.994, 2.128, 2.228], [3.262, 1.063, 0.659], [6.471, 1.438, 4.541], [0.974, 1.274, 2.602], [4.021, 10.806, 8.946], [3.216, 2.829, 8.565], [2.066, 4.495, 6.069], [7.691, 3.177, 5.938], [5.52, 0.908, 2.012], [3.567, 9.332, 0.866], [0.387, 10.209, 5.222], [4.376, 10.73, 5.775], [4.508, 2.961, 5.93], [3.382, 8.241, 7.203], [0.681, 2.341, 9.374], [9.338, 5.701, 5.504], [6.6, 0.3, 7.444], [9.769, 5.26, 9.334], [9.548, 1.621, 10.806], [7.908, 6.396, 1.646], [1.128, 5.023, 0.076], [6.064, 4.842, 4.658], [0.775, 10.325, 0.148], [2.035, 7.815, 10.103], [7.164, 5.783, 7.204], [8.253, 3.952, 0.062], [8.776, 4.176, 3.548], [1.496, 7.553, 5.358], [10.068, 7.357, 10.745], [5.545, 3.913, 2.415], [6.393, 8.228, 7.056], [2.737, 3.673, 1.202], [0.764, 9.039, 2.485], [10.569, 3.674, 1.578], [9.226, 0.454, 7.863], [8.148, 10.07, 5.246], [3.055, 4.527, 3.61], [6.535, 5.346, 9.756], [2.029, 1.74, 6.295], [0.171, 6.308, 2.851], [9.451, 1.765, 4.801], [6.066, 2.944, 8.099], [9.234, 8.39, 7.456], [4.84, 3.16, 10.688], [3.518, 1.739, 3.473], [5.25, 6.996, 1.96], [4.71, 8.248, 9.619], [9.494, 0.063, 2.267], [3.085, 9.801, 3.45], [0.601, 3.531, 4.038], [0.877, 7.199, 7.672], [7.42, 7.744, 9.498], [6.763, 9.652, 1.023], [9.746, 7.961, 4.894], [4.542, 5.724, 7.334], [4.053, 5.803, 10.256], [1.02, 9.957, 8.221], [5.786, 9.25, 3.821], [7.341, 7.119, 4.141], [3.906, 7.029, 4.682], [10.369, 3.409, 7.242], [8.928, 8.494, 2.496], [2.666, 6.656, 2.129], [6.694, 1.198, 10.316], [9.009, 10.012, 10.352], [1.918, 5.105, 8.511]], "Sn": [[5.787, 6.839, 8.571], [10.56, 0.444, 9.39], [2.862, 9.209, 8.855], [2.676, 2.951, 4.869], [6.845, 8.19, 2.431], [10.207, 3.538, 10.439], [9.122, 6.31, 3.443], [9.681, 9.785, 4.02], [5.931, 4.28, 6.61], [0.637, 6.441, 9.521], [4.264, 2.495, 1.688], [10.2, 9.051, 0.956], [1.474, 3.149, 7.602], [6.989, 3.186, 3.681], [6.629, 3.278, 9.944], [0.221, 8.78, 6.574], [2.175, 8.006, 3.583], [3.074, 4.136, 10.067], [7.945, 0.576, 0.933], [3.74, 7.403, 0.5], [7.935, 1.046, 6.125], [8.261, 6.155, 10.486], [9.708, 3.761, 5.463], [4.923, 0.257, 3.876], [4.715, 5.632, 3.384]], "Zr": [[1.342, 4.786, 2.31], [2.571, 6.313, 6.723], [2.102, 10.731, 1.814], [10.065, 2.166, 2.833], [8.11, 7.288, 6.144]]}}, "run_times": ["r²SCAN response to a field in our DFT code, 4 runs (98 to 103 atoms): 27 to 45 s each on one H100."]}